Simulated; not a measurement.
{"formula": "Ru2Si3", "space_group": "Pbcn", "property": "relaxed structure and ground state", "method": {"name": "r²SCAN0", "program": "dft", "in_general": "The crystal is relaxed with density functional theory in a plane-wave PAW code, using r²SCAN0, a hybrid of r²SCAN with a quarter of exact exchange, with spin. DFT starts from a learned potential's guess (PET-MAD or PET-OMat) where that lies near the starting structure, and from the starting structure too where the guess goes far. A few collinear magnetic orders are tried wherever a moment survives, and the relaxation keeps the starting symmetry unless such an order lowers it. All this is at 0 K, for perfectly ordered crystals, without zero-point energy, spin–orbit coupling, a Hubbard U or long-range dispersion forces. Here r²SCAN relaxes each crystal first and searches its magnetic orders. r²SCAN0 then relaxes it again on a coarser k-mesh, and its energy is corrected to the usual mesh by the change that r²SCAN shows between the two. In HSE06, where we tested it, that leaves an error of about 2 meV per atom in an insulator, and up to 20 in a metal. Where both functionals give a crystal no moments and a gap of over 0.15 eV, and r²SCAN shows that the coarser mesh displaces its structure, that is corrected in the same way.", "caveats": ["r²SCAN0 is meant for wide gaps. In our tests, those that it put under 5 eV were 0.8 eV too wide on average."]}, "values": {"volume_Å3_per_atom": 13.37, "density_g_per_cm3": 7.12, "formation_energy_eV_per_atom": -0.875, "band_gap_eV": 1.81, "least_direct_gap_eV": 1.81, "magnetic_order": "none"}, "structure": {"cell": {"a": 10.98, "b": 8.867, "c": 5.491}, "sites": [["Ru", "4c", 0, 0.04, 0.25], ["Ru", "4c", 0, 0.5763, 0.25], ["Ru", "8d", 0.2455, 0.1878, 0.2364], ["Si", "8d", 0.074, 0.2063, 0.9427], ["Si", "8d", 0.1316, 0.3954, 0.396], ["Si", "8d", 0.179, 0.063, 0.5858]], "relaxed_in": "r²SCAN0", "starting_structure": "a calculated one from the Materials Project", "before_relaxation": {"space_group": "Pbcn", "cell": {"a": 11.091, "b": 8.951, "c": 5.543}, "sites": [["Ru", "4c", 0, 0.0399, 0.25], ["Ru", "4c", 0, 0.5762, 0.25], ["Ru", "8d", 0.2456, 0.1878, 0.2369], ["Si", "8d", 0.0741, 0.2056, 0.9418], ["Si", "8d", 0.1321, 0.3962, 0.3963], ["Si", "8d", 0.1797, 0.0628, 0.5868]]}}, "notes_on_the_results": {"notes": ["Relaxed Ru₂Si₃: space group Pbcn, 40 atoms in the primitive cell, 13.37 Å³ per atom, 7.12 g/cm³", "Neighbours: Ru1 has 8 Si at 2.35 to 2.70 Å and 4 Ru (2 at 2.84 and 2 at 3.00 Å). Ru2 has 6 Si (2 at 2.30, 2 at 2.34 and 2 at 2.44 Å) and 4 Ru (2 at 2.97 and 2 at 3.06 Å). Ru3 has 7 Si at 2.33 to 2.50 Å and 4 Ru (2 at 2.96, 1 at 2.97 and 1 at 3.00 Å). Si1 has 5 Ru at 2.34 to 2.56 Å and 3 Si (1 at 2.60, 1 at 2.67 and 1 at 2.77 Å). Si2 has 4 Ru at 2.30 to 2.44 Å and 2 Si at 2.71 and 2.76 Å. Si3 has 5 Ru at 2.33 to 2.70 Å and 4 Si at 2.60 to 2.77 Å.", "Formation energy: −0.875 eV per atom, from hcp Ru (space group P6_3/mmc) and Si (space group Fd-3m).", "Magnetism: no moments. No lower state with moments came from a search in r²SCAN, or from a start with high spins in r²SCAN0.", "r²SCAN had relaxed the crystal to 13.72 Å³ per atom.", "Band gap (r²SCAN0): 1.81 eV, direct, at Γ. On this structure r²SCAN's gap is 0.66 eV, and direct. r²SCAN0 is meant for wide gaps. In our tests, those that it put under 5 eV were 0.8 eV too wide on average."]}, "run_times": {"this_calculation": ["The learned potential PET-MAD, first guess at the structure, which DFT may not use (40 atoms): 13 s on 4 vCPUs (AMD EPYC).", "r²SCAN single point, 2 runs (40 atoms): 30 s (16 k-points, spin-polarised) and 49 s (18 k-points) on 4 vCPUs.", "r²SCAN single point, 3 runs (40 atoms): from 12 s (90 k-points) to 17 s (96 k-points) on 16 vCPUs (AMD EPYC), summing to 44 s.", "r²SCAN relaxation (40 atoms, 32 k-points, 5 steps): 21 s on 16 vCPUs (AMD EPYC).", "r²SCAN0 single point (40 atoms, 18 k-points): 79 s on 16 vCPUs (AMD EPYC).", "r²SCAN0 single point, 2 runs (40 atoms): 83 s (18 k-points, spin-polarised) and 92 s (45 k-points) on 32 vCPUs (AMD EPYC).", "r²SCAN0 single point (40 atoms, 18 k-points, spin-polarised): 4.7 min on 32 vCPUs (AMD EPYC).", "r²SCAN0 relaxation (40 atoms, 18 k-points, 5 steps): 4.3 min on 16 vCPUs (AMD EPYC).", "r²SCAN single point with band energies, 2 runs (40 atoms, 54 k-points): 10 s (bands at 4 k-points) and 62 s (bands at 68 k-points) on 16 vCPUs (AMD EPYC).", "Together these used 6.3 vCPU-hours."]}}